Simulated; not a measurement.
{"formula": "InSnF5", "space_group": "Immm", "property": "effective masses", "method": {"name": "r²SCAN without spin–orbit coupling or phonons, as the bare bands' conductivity masses, averaged over each edge's carriers at 300 K", "program": "The DFT code and BoltzTraP2 26.3.1", "known_error": "In our tests against HSE06 with spin–orbit coupling, r²SCAN's mean masses were 8% off for the electrons of 12 semiconductors and 13% off for the holes of nine, which were mostly too light."}, "notes": ["A carrier's mass is the harmonic mean over directions.", "The distance to the next band is the least at one k-point, among the states within 0.1 eV of the edge.", "Spin–orbit coupling on its heavy atoms can change the masses markedly.", "Coordinates of k are in the reciprocal axes of the conventional cell.", "The remaining notes are on the crystal's structure and ground state.", "The gap of a halide in r²SCAN is typically 25 to 35% too narrow, by our tests."], "structure": {"cell": {"a": 4.169, "b": 6.954, "c": 8.656}, "sites": [["In", "2a", 0, 0, 0], ["Sn", "2c", 0.5, 0.5, 0], ["F", "2b", 0, 0.5, 0.5], ["F", "4g", 0, 0.3009, 0], ["F", "4i", 0, 0, 0.2371]], "relaxed_in": "r²SCAN", "starting_structure": "a calculated one from the Alexandria database"}, "values": {"electron_mass_mₑ": 0.66, "electron_masses_by_direction_mₑ": {"along b": 0.57, "along a": 0.6, "along c": 0.93}, "electron_density_of_states_mass_mₑ": 1.1, "effective_density_of_conduction_states_at_300_K_per_cm3": 2.7e+19, "conduction_bottom_at": "zone-boundary point k = (0, 0.5, 0.5)", "distance_to_the_next_conduction_band_eV": 1.85, "hole_mass_mₑ": 1.6, "hole_masses_by_direction_mₑ": {"along a": 0.76, "along c": 2.1, "along b": 12}, "hole_density_of_states_mass_mₑ": 4.0, "effective_density_of_valence_states_at_300_K_per_cm3": 2e+20, "valence_top_at": "zone-boundary point k = (0.5, 0.5, 0)", "distance_to_the_next_valence_band_eV": 2.84}, "ground_state": {"method": "r²SCAN", "program": "dft", "energy_above_hull_meV_per_atom": 81, "magnetic_order": "none"}, "run_times": {"this_property": ["r²SCAN single point with band energies, 2 runs (7 atoms, 80 k-points): 13 s (bands at 78 k-points) and 14 s (bands at 255 k-points) on 4 vCPUs (AMD EPYC).", "r²SCAN single point with band energies, 3 runs (7 atoms, 80 k-points): from 8 s (bands at 279 k-points) to 11 s (bands at 320 k-points) on 16 vCPUs (AMD EPYC), summing to 28 s.", "BoltzTraP2, band interpolation and Boltzmann transport (7 atoms, 2 bands, 572 irreducible k-points): 6 s on 4 vCPUs (AMD EPYC).", "Together these used 9.7 vCPU-minutes."]}}